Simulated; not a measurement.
{"formula": "ScTiCo", "space_group": "P4/nmm", "property": "optical response and colour of a metal", "method": {"name": "r²SCAN", "program": "dft", "known_error": "In our tests on 21 metals, its reflectance near 633 nm missed the measured one by 4 percentage points in the median, but by 19 to 28 in copper, TiN and AuAl₂, and in an earlier test by 38 in VN."}, "notes": ["The spectrum is that of independent particles, without local fields or spin–orbit coupling. The free electrons' damping isn't calculated, but taken as 0.1 eV. The transitions between bands are smeared by 0.1 eV, and their lifetimes, which would smooth peaks and dips, are left out.", "A reflectance is a flat surface's at normal incidence, and the colour is that of its mirror reflection in daylight. They and ε are means over polarisations. The film is free-standing and has that mean ε, and the sunlight is AM1.5G. The sphere is far smaller than the wavelength, and a value for a range is a mean over photon energy. The dip is the lowest clear local minimum from 390 to 750 nm, and its place is only rough.", "The lowest plasmon is taken as the first energy at which ε₁ rises through zero with an ε₂ under 2, or under 5 if that zero is sharp. The strongest peak of energy loss can lie far higher. Over 8 eV ε₁ often grazes zero, so the plasmon can be many eV wide, and another zero could have counted. Its energy hasn't been tested against measurement.", "The remaining notes are on the crystal's structure and ground state.", "r²SCAN puts the magnetic metals Cr, Fe and Co too low in energy beside many of their compounds, so one that has been made can seem unstable, most of all where that element is among its competing phases."], "structure": {"origin_choice": 2, "cell": {"a": 4.127, "c": 5.992}, "sites": [["Sc", "2c", 0.25, 0.25, 0.3712], ["Ti", "2a", 0.75, 0.25, 0], ["Co", "2c", 0.25, 0.25, 0.7935]], "relaxed_in": "r²SCAN", "starting_structure": "a calculated one from the Alexandria database"}, "values": {"unscreened_plasma_energy_of_free_electrons_eV": 3.28, "least_unscreened_plasma_energy_over_polarisations_eV": 3.06, "polarisation_of_plasmon_and_onset": "none, as they are those of the mean ε", "lowest_plasmon_eV": 14.07, "interband_onset_eV": null, "reflectance_percent": {"450 nm": 54, "550 nm": 44, "633 nm": 50, "650 nm": 52}, "permittivity_at_633_nm": {"ε1": 1.3, "ε2": 18}, "dip_in_reflectance": {"wavelength_nm": 520, "reflectance_percent": 41}, "interband_ε2": {"0.5 eV": 51, "0.75 eV": 18, "1 eV": 18, "1.25 eV": 22, "1.5 eV": 29, "2 eV": 17, "3 eV": 22, "5 eV": 6.9}, "colour_CIELAB": {"L*": 73, "a*": 9, "b*": -8, "C*": 12}, "sunlight_absorbed_by_an_opaque_piece_percent": 47, "daylight_through_a_10_nm_film_percent": 29, "width_of_hyperbolic_range_eV": 0.0, "absorption_of_a_small_sphere_in_water_um2_per_um3": {"400 to 700 nm": 11, "700 to 1350 nm": 4.9}, "mean_interband_ε2_from_800_to_2500_nm": 24}, "ground_state": {"method": "r²SCAN", "program": "dft", "energy_above_hull_meV_per_atom": 140, "magnetic_order": "none"}, "notes_on_the_results": {"notes": ["The free electrons' plasma energy is 3.28 eV (3.4 across c and 3.1 along c). The mean ε₁ first rises through zero at 0.88 eV, but with an ε₂ of 17 that is too damped to count as a plasmon. The lowest zero that is sharp, or has little loss, is the plasmon at 14.07 eV.", "Up to 8 eV, the mean ε₂ of the transitions between bands has local peaks of 29 at 1.6 eV and 25 at 2.8 eV. It is already over 1 at 0.3 eV, the lowest energy that is looked at, so no onset is given. A clear window, in which it stays under 1 just above the plasmon, is looked for only where the plasmon lies under 5 eV.", "At 633 nm, by axis, ε is 3.8 + 16i across c and −3.7 + 20i along c. Depending on the polarisation, it reflects 47% across c and 58% along c, a contrast of 11 points.", "Between 0.5 and 5 eV, a small sphere of it in water absorbs with its most prominent peak at 2.25 eV, where its cross-section for each volume is 13 μm² per μm³ and ε is 0.77 + 13i for the polarisation that absorbs most. By 5 eV that cross-section has risen further, to 67. The sphere's plasmon needs ε₁ near −3.5 and a small ε₂.", "From 1.71 eV to 2.21 eV, ε₁ is negative for one polarisation and positive for another, and that is the widest of several such stretches. But to count as hyperbolic it has to be larger in size than ε₂ in both, and no such range is 0.05 eV wide. Within that stretch it comes nearest at 1.92 eV, where ε is 3.2 + 17i across c and −4.2 + 22i along c.", "The remaining notes are on the crystal's structure and ground state.", "Another structure of this formula, one from our own calculations in space group Pnma, lies 80 meV per atom below the crystal."]}, "run_times": {"this_property": ["r²SCAN single point with independent-particle optics (6 atoms, 576 k-points, 103 bands, k·p interpolation between the k-points): 65 s on 4 vCPUs (Intel Xeon)."]}}